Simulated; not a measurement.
{"material": "amorphous Sn₆₆Si₂₀Mg₁₄ oxide", "nominal_atomic_percent": {"Mg": 4.9, "O": 65.03, "Si": 6.99, "Sn": 23.08}, "how_its_cells_were_made": "The learned potential PET-MAD-S 1.6 cooled 6 melts of about 100 atoms (starting temperature 3200 to 3600 K) at 69 to 80 K/ps, with its pressure corrected to DFT's, to 45% of their starting temperature, and then to 300 K in a few ps. VASP, in r²SCAN+rVV10 without spin, then relaxed each glass's atoms and volume at 0 K. Springs kept the hot anions from pairing. So fast a quench leaves more disorder than a real glass has, and the composition may really crystallise or unmix.", "cell": "Number 5 of 6. One cell's values scatter about the glass's.", "atoms_in_the_cell": {"Mg": 5, "O": 65, "Si": 7, "Sn": 23}, "structure": {"method": "A learned potential's quench, last relaxed in r²SCAN+rVV10 by our DFT code.", "cubic_cell_side_angstrom": 10.724, "positions_angstrom": {"Mg": [[8.43, 9.12, 4.98], [9.0, 3.1, 3.0], [6.47, 8.21, 3.1], [10.23, 6.04, 9.14], [4.46, 9.09, 8.88]], "O": [[2.67, 7.96, 4.14], [8.5, 2.4, 0.94], [4.36, 2.92, 10.36], [4.83, 3.62, 4.57], [0.45, 9.22, 1.03], [0.34, 6.32, 0.07], [1.34, 4.84, 6.43], [3.27, 2.35, 6.28], [3.65, 5.99, 5.53], [4.25, 6.03, 2.96], [10.14, 6.72, 2.42], [2.37, 4.23, 0.88], [0.77, 9.4, 9.02], [5.9, 1.98, 6.98], [6.19, 0.7, 1.56], [4.24, 7.52, 7.6], [2.43, 6.99, 1.4], [8.1, 4.95, 2.88], [6.27, 6.68, 1.73], [5.56, 10.13, 7.6], [2.01, 3.13, 4.11], [8.23, 0.23, 5.92], [5.78, 3.57, 1.8], [10.48, 4.18, 8.64], [8.01, 9.59, 8.71], [2.96, 4.84, 8.44], [0.8, 1.65, 7.48], [8.08, 4.23, 6.84], [3.19, 0.13, 8.53], [2.46, 1.54, 1.13], [5.13, 5.98, 10.34], [2.16, 10.08, 3.15], [6.74, 0.85, 9.77], [7.47, 8.09, 6.42], [3.64, 1.43, 3.66], [3.02, 9.99, 5.78], [8.55, 5.32, 9.99], [9.63, 7.66, 8.0], [10.66, 4.12, 2.68], [0.73, 0.7, 4.82], [10.55, 1.2, 10.27], [1.74, 5.67, 3.7], [5.34, 8.1, 4.71], [8.81, 1.78, 7.98], [6.51, 5.52, 4.94], [9.9, 2.87, 5.07], [8.16, 7.51, 3.66], [1.24, 7.89, 6.34], [8.26, 8.17, 0.62], [1.21, 7.12, 8.55], [7.55, 9.87, 3.33], [5.34, 0.12, 4.9], [3.28, 8.5, 10.28], [9.78, 5.77, 4.88], [8.87, 10.54, 1.08], [10.17, 9.13, 3.98], [5.81, 8.58, 10.46], [5.48, 4.97, 7.26], [7.31, 2.56, 4.15], [10.47, 1.46, 2.3], [6.66, 3.54, 9.49], [7.09, 7.06, 8.63], [4.83, 8.99, 2.27], [10.57, 9.78, 6.68], [2.04, 2.52, 9.55]], "Si": [[8.04, 8.14, 7.94], [2.81, 2.84, 0.27], [3.12, 6.43, 4.05], [3.49, 2.69, 4.67], [0.35, 8.49, 7.66], [9.69, 1.23, 0.89], [9.03, 6.15, 3.52]], "Sn": [[10.01, 1.19, 6.16], [1.66, 1.28, 2.99], [7.13, 6.62, 10.58], [7.2, 9.94, 0.14], [9.62, 8.71, 2.1], [6.02, 5.02, 3.03], [4.34, 7.49, 1.01], [4.86, 4.48, 9.08], [6.46, 3.65, 5.9], [2.56, 6.47, 7.16], [1.35, 0.6, 9.16], [7.22, 0.55, 7.72], [1.17, 9.43, 4.91], [3.99, 9.54, 4.01], [1.04, 5.48, 1.73], [0.44, 4.37, 4.67], [1.47, 3.5, 7.89], [1.42, 8.0, 10.59], [5.65, 6.89, 6.25], [6.42, 2.36, 0.42], [4.19, 0.6, 6.76], [8.52, 3.7, 8.65], [6.59, 0.83, 3.55]]}}, "density": {"method": "The volume that VASP's r²SCAN+rVV10 gave after the learned potential's quench.", "known_error": "It was 4% from the measured density (root mean square) in 45 oxide glasses and dense films.", "g_per_cm3": 5.5}, "thermal_conductivity": {"method": "Calculated by the harmonic theory of Allen and Feldman, in r²SCAN+rVV10 without spin, by our plane-wave PAW DFT code. That relaxed the cell's atoms again at its volume, to 0.003 eV/Å, and found its force constants by perturbation theory, at 500 eV and Γ. They were interpolated to 4×4×4 wavevectors, with the long-ranged forces of the Born charges. A mode's diffusivity sums its couplings to the others by the heat flux, and we gave that sum's delta function a Gaussian's standard deviation of 1.2 meV, which is four spacings of the lower half of the modes. The modes have Bose–Einstein statistics, and the structure is frozen at every temperature. Anharmonicity, the long free paths of sound waves, any electrons' heat and a film's interfaces are left out.", "known_error": "It usually reads low, and it failed its check on films. For about 55 bulk oxide glasses at room temperature, it gave a median 0.8 of the measured value, and 0.65 to 1.1 for eight in ten. About a quarter of those were measured as diffusivities, which we multiplied by our own heat capacities. For 19 oxide and nitride films the median was 0.8 too, but that range was 0.5 to 1.6, and it predicted the changes between one laboratory's films no better than assuming none. In–Zn and In–Ga–Zn oxides read 0.45 to 0.75, and no oxide of Hf or Zr could be checked. Other temperatures are nearly unchecked, and the cold values can be much lower still, as Si₃N₄'s was at 100 K.", "at_300_k_w_per_m_k": 0.753, "along_x_y_and_z_at_300_k_w_per_m_k": [0.801, 0.718, 0.739], "by_temperature_w_per_m_k": {"100 K": 0.404, "150 K": 0.546, "200 K": 0.641, "250 K": 0.706, "300 K": 0.753, "400 K": 0.811, "500 K": 0.843, "600 K": 0.863}}, "dielectric_response": {"method": "Perturbation theory in r²SCAN+rVV10 by our DFT code, on a shifted 2×2×2 mesh, with the ions' part from the harmonic modes at Γ. One soft mode can dominate that part in a cell.", "known_error": "These weren't themselves checked against measurements. In 356 oxide cells both constants were a median 2% above those of a method in VASP, whose static constant erred by about 25% against measured oxides. That one was 1.6 to 1.8 times too high for five of nine films with much La or Zr, and only 0.4 to 0.6 of the four highest measured constants, those of Nb₂O₅, SrTa₂O₆, LaLuO₃ and a bismuth borate.", "electronic_dielectric_constant": 3.74, "static_dielectric_constant": 12.6, "mean_born_charges_e": {"Mg": 2.14, "O": -1.97, "Si": 3.39, "Sn": 4.08}}, "run_times": ["r²SCAN+rVV10 relaxation, perturbation theory with a field and Allen–Feldman sums in our DFT code (100 atoms): 561 s on 16 vCPUs (AMD EPYC)."]}